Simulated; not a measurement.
{"formula": "C5H9NO3", "space_group": "P2_1/c", "property": "electric field gradients and quadrupole couplings", "method": {"name": "r²SCAN+rVV10", "program": "dft", "known_error": "In our tests on 74 crystals, 83 quadrupole couplings of various elements lay typically 10% from the measured ones, and within 25% four times in five, though small ones can be far off."}, "notes": ["The gradients are for atoms at rest. Vzz is the tensor's principal value of largest size. A coupling is the size of eQVzz/h, for the isotope's tabulated quadrupole moment Q (Stone, IAEA, INDC(NDS)-0833, 2021). A site's number counts its element's sites in the structure's order.", "Our tests had no ²H, and no ¹⁴N in a molecule. Where water or a CH₃, NH₃ or NH₄ group turns, a measured coupling is an average, and can be far smaller.", "The remaining notes are on the crystal's structure and ground state.", "In a crystal of molecules, the gap in r²SCAN+rVV10 was typically 35 to 45% narrower than by G₀W₀ in our tests."], "caution": "Some of these results are doubtful; see the notes after them.", "structure": {"cell": {"a": 8.669, "b": 6.764, "c": 12.213, "beta": 126.83}, "sites": [["C", "4e", 0.0327, 0.2334, 0.4525], ["C", "4e", 0.2391, 0.2253, 0.0019], ["C", "4e", 0.243, 0.5823, 0.4221], ["C", "4e", 0.2581, 0.2439, 0.8849], ["C", "4e", 0.38, 0.1451, 0.624], ["H", "4e", 0.0048, 0.5817, 0.0859], ["H", "4e", 0.0271, 0.2475, 0.5393], ["H", "4e", 0.148, 0.6782, 0.7404], ["H", "4e", 0.1498, 0.1605, 0.302], ["H", "4e", 0.2501, 0.5536, 0.5915], ["H", "4e", 0.3476, -0.0106, 0.5953], ["H", "4e", 0.3694, 0.1719, 0.7074], ["H", "4e", 0.4024, 0.2083, 0.4221], ["H", "4e", 0.5271, 0.1757, 0.6602], ["O", "4e", 0.1031, 0.631, 0.6492], ["O", "4e", 0.2282, 0.045, 0.8312], ["O", "4e", 0.2251, 0.7614, 0.4005], ["N", "4e", 0.2819, 0.4858, 0.5322]], "relaxed_in": "r²SCAN+rVV10", "starting_structure": "a measured one from the Crystallography Open Database"}, "values": {"sites": {"C1": {"Vzz_1e21_V_per_m2": 3.68, "asymmetry": 0.29}, "C2": {"Vzz_1e21_V_per_m2": 2.81, "asymmetry": 0.26}, "C3": {"Vzz_1e21_V_per_m2": -2.63, "asymmetry": 0.88}, "C4": {"Vzz_1e21_V_per_m2": 4.78, "asymmetry": 0.21}, "C5": {"Vzz_1e21_V_per_m2": 0.95, "asymmetry": 0.19}, "H1": {"Vzz_1e21_V_per_m2": 2.64, "asymmetry": 0.06, "isotope": "2H", "quadrupole_coupling_size_MHz": 0.182, "highest_NQR_line_MHz": 0.139}, "H2": {"Vzz_1e21_V_per_m2": 2.63, "asymmetry": 0.09, "isotope": "2H", "quadrupole_coupling_size_MHz": 0.182, "highest_NQR_line_MHz": 0.141}, "H3": {"Vzz_1e21_V_per_m2": 3.07, "asymmetry": 0.17, "isotope": "2H", "quadrupole_coupling_size_MHz": 0.212, "highest_NQR_line_MHz": 0.168}, "H4": {"Vzz_1e21_V_per_m2": 2.69, "asymmetry": 0.06, "isotope": "2H", "quadrupole_coupling_size_MHz": 0.186, "highest_NQR_line_MHz": 0.142}, "H5": {"Vzz_1e21_V_per_m2": 2.99, "asymmetry": 0.17, "isotope": "2H", "quadrupole_coupling_size_MHz": 0.207, "highest_NQR_line_MHz": 0.164}, "H6": {"Vzz_1e21_V_per_m2": 2.74, "asymmetry": 0.03, "isotope": "2H", "quadrupole_coupling_size_MHz": 0.19, "highest_NQR_line_MHz": 0.144}, "H7": {"Vzz_1e21_V_per_m2": 2.81, "asymmetry": 0.04, "isotope": "2H", "quadrupole_coupling_size_MHz": 0.194, "highest_NQR_line_MHz": 0.148}, "H8": {"Vzz_1e21_V_per_m2": 2.63, "asymmetry": 0.07, "isotope": "2H", "quadrupole_coupling_size_MHz": 0.182, "highest_NQR_line_MHz": 0.139}, "H9": {"Vzz_1e21_V_per_m2": 2.79, "asymmetry": 0.04, "isotope": "2H", "quadrupole_coupling_size_MHz": 0.193, "highest_NQR_line_MHz": 0.146}, "O1": {"Vzz_1e21_V_per_m2": 15.5, "asymmetry": 0.96, "isotope": "17O", "quadrupole_coupling_size_MHz": 9.58, "highest_NQR_line_MHz": 2.55}, "O2": {"Vzz_1e21_V_per_m2": 15.7, "asymmetry": 0.73, "isotope": "17O", "quadrupole_coupling_size_MHz": 9.72, "highest_NQR_line_MHz": 2.69}, "O3": {"Vzz_1e21_V_per_m2": -11.3, "asymmetry": 0.85, "isotope": "17O", "quadrupole_coupling_size_MHz": 7.02, "highest_NQR_line_MHz": 1.9}, "N": {"Vzz_1e21_V_per_m2": -8.06, "asymmetry": 0.27, "Vzz_axis": "at 75° to the line to its nearest atom, an H", "isotope": "14N", "quadrupole_coupling_size_MHz": 3.98, "highest_NQR_line_MHz": 3.25}}}, "ground_state": {"method": "r²SCAN+rVV10", "program": "dft", "energy_above_hull_meV_per_atom": 149, "magnetic_order": "none"}, "notes_on_the_results": {"notes": ["By Löwdin's projections, N's p orbital along the axis of Vzz holds 1.63 electrons, and the two across it 1.23 each on average. These counts move charge from anions to cations, so they compare only between sites with like neighbours, and to about 0.03 electron. In our tests such counts followed large changes of a gradient, but not always those of about 10%.", "Where the asymmetry is near 1, Vzz's sign and axis say little.", "The remaining notes are on the crystal's structure and ground state.", "Its volume ends 8% smaller than in the measured structure from which it began. The calculation leaves out thermal and zero-point expansion."]}, "run_times": {"this_property": ["r²SCAN+rVV10 single point with electric field gradients (72 atoms, 72 k-points): 28 s on 16 vCPUs (Intel Xeon).", "r²SCAN+rVV10 single point (72 atoms, 72 k-points): 54 s on 16 vCPUs (Intel Xeon).", "Together these used 22 vCPU-minutes."]}}